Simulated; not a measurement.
{"fragment": "Al(acac)(CH3)2", "formula": "AlC7H13O2", "abbreviations": {"acac": "acetylacetonate, C5H7O2"}, "face": "Al₃Sc(111)", "about": "Part of a network of reactions for the thermal atomic layer deposition of Al3Sc on itself. The slab was cut from the crystal at rev-vdW-DF2's lattice (a = 4.094 Å), and is 7.3 Å thick, with its lowest 50% of atoms held and Al and Sc outermost. In rev-vdW-DF2 it had the lowest surface energy of 9 endings of 5 low-index faces that aren't polar, each in its smallest cell, at chemical potentials midway between those of the film's equilibria with its two neighbouring solids. In rev-vdW-DF2's tests of this slab with Cl, CO and an adatom, a finer k-mesh than the energies' moved an energy of adsorption by up to 0.03 eV (2.3%), a wider cell (where the site was the same) by 0.04 eV (2.8%), and more held layers by 0.11 eV (7.6%), where the percentages are of those energies' mean size.", "method": "Plane-wave PAW DFT. rev-vdW-DF2 made the structures and vibrations, from starts that learned potentials proposed, and r²SCAN+rVV10, optB88-vdW and RPBE are single points on those structures. optB88-vdW is close kin to rev-vdW-DF2, so their agreement shows little, and RPBE has no dispersion, so it binds large fragments too weakly. A star marks what is adsorbed. Each fragment is alone in its cell on a clean face, where a film that grows is crowded and rough. Energies are electronic, with no zero-point energy unless they say so. The slab is Al84Sc28, with its lowest 56 atoms held, in a cell of 2.03 nm² by 25 Å, with a dipole correction. Its k-mesh is 2×2 shifted for structures and 2×2 shifted for energies, which are extrapolated from a Gaussian smearing of 0.2 eV. Each energy had a search for lower electronic states. rev-vdW-DF2's also tested for a magnet, and the other methods have spin only where it found one. Free molecules and solids were relaxed in rev-vdW-DF2 too, in cells and meshes of their own, and each method has one cutoff for them and the slab. Atoms count as bonded within 1.22 times the sum of their covalent radii plus 0.1 Å, and hollows of different stacking aren't told apart. Wavenumbers are with the slab held still, so by the reduced mass the stretch of a bond to one of its atoms is too low, by up to about half where that atom is much the lighter.", "search": "The learned potential PET-MAD relaxed 112 starts, which were made by docking it at random sites. It then tried 96 changes to the lowest. Another learned potential relaxed 144 more starts. DFT relaxed 4 of the proposed structures.", "known_errors": ["Against 9 binding energies of H, O and small molecules on Ru, Rh and Ir, derived from measurements, the mean absolute error was 0.33 eV (29% of the mean size) in rev-vdW-DF2, 0.49 (43%) in r²SCAN+rVV10, 0.33 (29%) in optB88-vdW and 0.29 (25%) in RPBE. In rev-vdW-DF2, all of them were too strong. RPBE's error is mostly that of NH₃ and two alkanes, which it binds too weakly or not at all. In rev-vdW-DF2, 7 differences between them of over 0.2 eV (0.61 on average) were 25% off, and 100% had the right sign. So rev-vdW-DF2 missed our pass mark (0.2 eV and 25%, with differences under 50% off and 85% right in sign). Trends between faces are barely tested. No measured case had a halogen, a precursor or a large ligand, or was on Mo or a compound.", "In all 26 whole reactions that were checked against tabulated enthalpies (of metal halides, carbonyls and RuO₄), all four methods put the way from the gaseous precursor to the film too far uphill, by a mean 1.6 to 1.9 eV a molecule (47% to 57% of the mean size). Their spread doesn't show this error, and how it's shared among the steps is unknown.", "A random 75 early fragments were searched again, about three times as hard and from another seed. In rev-vdW-DF2 that found a state over 0.1 eV lower (3% of a mean formation energy) in 6 of them, by at most 0.8 eV. The larger ones among them had had about 50 to 65 starts on PET-MAD, where later ones have 112."], "first_starts_that_became_something_else_on_PET-MAD": {"Al(acac)(CH3)* + CH3*": 8, "Al(CH3CCHC(CH3)O)(CH3)2* + O*": 1, "Al(cyclo[C(CH3)(O)C(CH3)(O)CH])(CH3)2*": 1}, "adsorption_energy_eV": {"reaction": "Al(acac)(CH3)2(g) → Al(acac)(CH3)2*", "rev-vdW-DF2": -1.51, "r²SCAN+rVV10": -1.59, "optB88-vdW": -1.64, "RPBE": 0.57, "range": "2.21 eV, 166% of their mean size (0.13 eV without RPBE)", "signs": "differ, but only by RPBE's"}, "formation_energy_eV": {"reaction": "Al(solid) + 7 CH4(g) + 2 H2O(g) → Al(acac)(CH3)2* + 9.5 H2(g)", "rev-vdW-DF2": 3.16, "r²SCAN+rVV10": 3.78, "optB88-vdW": 2.67, "RPBE": 6.37, "range": "3.70 eV, 93% of their mean size (1.11 eV without RPBE)", "signs": "agree"}, "desorption": {"about": "Whole, by detailed balance with an ideal gas, assuming that every collision sticks with no barrier, on 15 sites a nm². It may react sooner. The adsorbate's atoms vibrate harmonically on a rigid slab, with imaginary modes and those under 50 cm⁻¹ raised to that, which understates the entropy of what is loosely bound.", "°C": [200, 300, 400], "rev-vdW-DF2_zero_point_change_on_adsorbing_eV": -0.05, "free_energy_of_adsorption_at_10_Pa_eV": {"rev-vdW-DF2": [0.03, 0.35, 0.68], "r²SCAN+rVV10": [-0.06, 0.27, 0.59], "optB88-vdW": [-0.11, 0.22, 0.54]}, "log10_rate_constant_per_s": {"rev-vdW-DF2": [4.1, 6.9, 8.8], "r²SCAN+rVV10": [3.2, 6.1, 8.2], "optB88-vdW": [2.7, 5.7, 7.8], "range": [1.4, 1.2, 1.0]}, "unbound_at_this_structure_or_too_weakly_bound_for_a_rate_in": ["RPBE"]}, "in_rev-vdW-DF2": {"bonded": "Al to 2 Al and 1 Sc; C to 1 Sc; H to 1 Sc; O to 2 Al and 1 Sc; O to 1 Al and 1 Sc", "bonds_to_the_slab_Å": {"Al1–Al(s)": [2.75, 3.17], "Al1–Sc(s)": [3.03], "C2–Sc(s)": [2.71], "H5–Sc(s)": [2.25], "O15–Al(s)": [1.94, 1.96], "O15–Sc(s)": [2.24], "O23–Al(s)": [1.91], "O23–Sc(s)": [2.12]}, "own_bonds_Å": {"Al1–C2": 2.03, "Al1–C6": 1.99, "Al1–C14": 2.12, "C10–C14": 1.52, "C14–O15": 1.54, "C14–C16": 1.48, "C16–C18": 1.35, "C18–C19": 1.49, "C18–O23": 1.38}, "bader_charge_e": -2.05, "bader_charges_e": {"Al1": 1.99, "C2": -0.75, "C6": -0.68, "C10": 0.02, "C14": -0.19, "O15": -1.46, "C16": -0.03, "C18": 0.45, "C19": 0.03, "O23": -1.39}, "work_function_eV": {"clean": 4.43, "with_it": 4.1}, "d_band_centre_of_the_bonded_atoms_when_clean_eV": 1.96, "largest_move_of_a_slab_atom_Å": 0.28, "wavenumbers_cm-1": "71 80 92 105 110 127 135 156 159 170 185 192 204 223 244 258 272 292 317 343 393 438 463 514 535 556 581 597 605 620 656 658 689 787 892 924 987 1006 1015 1060 1148 1163 1176 1232 1279 1335 1353 1359 1391 1397 1408 1410 1417 1424 1432 1623 2762 2891 2904 2912 2929 2946 2964 2980 2985 2993 2998 3035 3070", "poses_and_their_eV_above_it_on_the_structures_mesh": [["Al to 2 Al and 1 Sc; C to 1 Sc; H to 1 Sc; O to 2 Al and 1 Sc; O to 1 Al and 1 Sc", 0.0], ["C to 1 Sc (×2); H to 1 Sc; C to 1 Al and 1 Sc; O to 1 Al (×2); C to 1 Al", 0.11], ["H to 1 Sc (×2); O to 1 Al (×2); C to 1 Al; C to 1 Al and 1 Sc; C to 1 Sc", 0.12], ["C to 1 Sc (×5); H to 1 Sc (×2); O to 1 Al (×2); C to 1 Al", 0.12]], "structure_Å": "Al1 0.00 0.00 2.28; C2 -1.33 1.48 2.66; H3 -2.12 1.00 3.25; H4 -0.78 2.17 3.32; H5 -1.91 2.15 1.98; C6 1.61 0.25 3.41; H7 2.45 -0.41 3.14; H8 1.97 1.29 3.34; H9 1.36 0.05 4.47; C10 -2.12 -2.04 3.15; H11 -2.01 -1.67 4.19; H12 -2.88 -1.42 2.66; H13 -2.50 -3.08 3.21; C14 -0.78 -1.97 2.45; O15 -1.00 -2.53 1.03; C16 0.26 -2.78 3.14; H17 0.06 -3.07 4.17; C18 1.47 -3.07 2.64; C19 2.58 -3.76 3.35; H20 3.49 -3.13 3.35; H21 2.31 -3.99 4.39; H22 2.85 -4.71 2.84; O23 1.76 -2.70 1.34; Sc(s) -1.09 1.63 -0.04; Al(s) -1.68 -1.15 -0.15; Al(s) 1.13 -0.10 -0.23; Sc(s) -2.19 -4.05 -0.09; Al(s) 0.52 -3.13 -0.04; Sc(s) 3.26 -2.19 -0.08"}, "run_times": ["a search for a fragment's poses with the learned potential PET-MAD (135 atoms): 1,514 s on 16 vCPUs (Intel Xeon).", "relaxations with a learned potential, and not DFT (135 atoms): 20 s on one shared H100.", "rev-vdW-DF2 relaxation of a slab, 5 runs (112 to 135 atoms): 53 to 593 s each on 16 vCPUs (AMD EPYC, Intel Xeon).", "rev-vdW-DF2 single point on a slab, with a search for lower electronic states, 3 runs (112 to 135 atoms): 30 to 330 s each on 16 vCPUs (AMD EPYC, Intel Xeon).", "r²SCAN+rVV10 single point on a slab, with a search for lower electronic states, 2 runs (112 to 135 atoms): 106 to 126 s each on 16 vCPUs (AMD EPYC).", "optB88-vdW single point on a slab, with a search for lower electronic states, 2 runs (112 to 135 atoms): 43 to 67 s each on 16 vCPUs (AMD EPYC).", "RPBE single point on a slab, with a search for lower electronic states, 2 runs (112 to 135 atoms): 30 to 31 s each on 16 vCPUs (AMD EPYC).", "rev-vdW-DF2 force constants of an adsorbate by finite differences in the DFT code, 4 runs (135 atoms): 746 to 2,339 s each on 16 vCPUs (AMD EPYC, Intel Xeon)."]}